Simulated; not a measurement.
{"formula": "Rb2LiSn4", "space_group": "P-1", "property": "relaxed structure and formation energy", "method": {"name": "r²SCAN", "program": "dft", "known_error": "On alloys and other crystals with few anions or none in our tests, it missed measured formation enthalpies by 0.05 eV per atom and volumes by 1.5% on average. Its competing phases and elements may have used any of our builds. Put on one zero, their energies agreed within 0.13 meV per atom in nine of ten, but about one magnetic run in fifty ended in another state."}, "notes": ["A learned potential took the relaxation's first steps, and DFT finished it. No distortion of lower symmetry was looked for, except any that an order of spins or orbitals brings, so the crystal may be unstable against one.", "The values with spin–orbit coupling rest on a further run, with no atom moved. All the others leave it out.", "The hull is built from a list of measured and predicted phases of these elements, in the same method. Most of those were relaxed by a learned potential and then loosely by DFT, which in a few left the potential's cell as it was.", "A label such as Rb1 counts that element's sites, in the structure's order.", "The formation energy is relative to bcc Rb, bcc Li and grey Sn.", "Our list of phases has no other structure of this formula, so none was compared.", "The gap in r²SCAN is typically 20 to 30% too narrow, by our tests."], "structure": {"cell": {"a": 9.764, "b": 14.889, "c": 15.037, "alpha": 97.36, "beta": 103.61, "gamma": 102.45}, "sites": [["Rb", "2i", 0.0064, 0.1312, 0.3707], ["Rb", "2i", 0.0374, 0.3968, 0.1266], ["Rb", "2i", 0.1036, 0.9084, 0.9346], ["Rb", "2i", 0.1608, 0.4665, 0.4381], ["Rb", "2i", 0.3409, 0.04, 0.5652], ["Rb", "2i", 0.3963, 0.5944, 0.0621], ["Rb", "2i", 0.468, 0.3503, 0.6154], ["Rb", "2i", 0.4868, 0.8839, 0.1139], ["Li", "2i", 0.2041, 0.2481, 0.9544], ["Li", "2i", 0.2053, 0.7525, 0.4537], ["Li", "2i", 0.291, 0.5441, 0.749], ["Li", "2i", 0.2981, 0.047, 0.249], ["Sn", "2i", 0.0065, 0.0977, 0.8056], ["Sn", "2i", 0.0027, 0.8655, 0.3858], ["Sn", "2i", 0.0925, 0.3486, 0.6467], ["Sn", "2i", 0.1032, 0.7425, 0.1123], ["Sn", "2i", 0.1492, 0.399, 0.8556], ["Sn", "2i", 0.1558, 0.6391, 0.2683], ["Sn", "2i", 0.2428, 0.2335, 0.2407], ["Sn", "2i", 0.2491, 0.6894, 0.6395], ["Sn", "2i", 0.2545, 0.24, 0.7701], ["Sn", "2i", 0.258, 0.852, 0.3044], ["Sn", "2i", 0.3266, 0.7367, 0.8524], ["Sn", "2i", 0.3685, 0.1393, 0.0994], ["Sn", "2i", 0.389, 0.8854, 0.7426], ["Sn", "2i", 0.4186, 0.3506, 0.1398], ["Sn", "2i", 0.4777, 0.2, 0.3985], ["Sn", "2i", 0.4883, 0.3916, 0.3535]], "relaxed_in": "r²SCAN", "before_relaxation": {"source": "a calculated one from the Materials Project", "space_group": "P-1", "cell": {"a": 9.765, "b": 14.887, "c": 15.022, "alpha": 97.36, "beta": 103.6, "gamma": 102.5}, "sites": [["Rb", "2i", 0.0068, 0.1326, 0.3715], ["Rb", "2i", 0.0371, 0.3971, 0.1269], ["Rb", "2i", 0.1056, 0.9088, 0.9344], ["Rb", "2i", 0.1599, 0.4657, 0.4373], ["Rb", "2i", 0.3405, 0.0414, 0.5659], ["Rb", "2i", 0.3963, 0.5941, 0.0628], ["Rb", "2i", 0.4678, 0.3505, 0.6157], ["Rb", "2i", 0.4869, 0.8842, 0.1141], ["Li", "2i", 0.2038, 0.2475, 0.9551], ["Li", "2i", 0.209, 0.7541, 0.453], ["Li", "2i", 0.2909, 0.5438, 0.7488], ["Li", "2i", 0.2974, 0.0479, 0.249], ["Sn", "2i", 0.0047, 0.097, 0.8061], ["Sn", "2i", 0.0064, 0.8668, 0.386], ["Sn", "2i", 0.0908, 0.3474, 0.6457], ["Sn", "2i", 0.1026, 0.742, 0.1115], ["Sn", "2i", 0.1504, 0.3985, 0.855], ["Sn", "2i", 0.1558, 0.6393, 0.268], ["Sn", "2i", 0.2423, 0.2339, 0.2399], ["Sn", "2i", 0.2492, 0.6888, 0.6384], ["Sn", "2i", 0.2526, 0.2385, 0.7694], ["Sn", "2i", 0.2599, 0.8524, 0.3031], ["Sn", "2i", 0.3259, 0.736, 0.8518], ["Sn", "2i", 0.3688, 0.1397, 0.0994], ["Sn", "2i", 0.3891, 0.8849, 0.742], ["Sn", "2i", 0.4189, 0.3511, 0.1393], ["Sn", "2i", 0.477, 0.2005, 0.3986], ["Sn", "2i", 0.4879, 0.3922, 0.3532]]}}, "values": {"formation_energy_eV_per_atom": -0.348, "energy_above_hull_meV_per_atom": 0, "cohesive_energy_eV_per_atom": 2.65, "band_gap_eV": 1.23, "gap_is_direct": false, "least_direct_gap_eV": 1.25, "density_g_per_cm3": 4.26, "volume_Å3_per_atom": 36.38, "magnetic_order": "none", "formation_energy_with_spin_orbit_eV_per_atom": -0.349, "band_gap_with_spin_orbit_eV": 1.21, "least_direct_gap_with_spin_orbit_eV": 1.24, "dimensions_of_bonding": 3, "is_polar": false, "nearest_neighbours_Å": {"Li–Sn": 2.9, "Rb–Sn": 3.58}, "neighbours": {"Rb1": "8 Sn at 3.58 to 4.71 Å, 2 Li at 4.05 and 4.15 Å and 4 Rb at 4.17 to 4.79 Å [1 more Sn at 5.00 Å]", "Rb2": "7 Sn (6 at 3.69 to 3.89 and 1 at 4.46 Å), 2 Li at 4.04 and 4.26 Å and 4 Rb at 4.36 to 4.55 Å [1 more Sn at 4.92 Å]", "Rb3 and Rb4": "8 Sn at 3.76 to 4.60 Å, 5 Rb at 4.18 to 4.79 Å and 3 Li at 4.16 to 4.67 Å [more Sn from 5.33 Å]", "Rb5 and Rb6": "8 Sn at 3.75 to 4.38 Å, 5 Rb at 4.14 to 4.63 Å and 2 Li at 4.18 to 4.50 Å", "Rb7 and Rb8": "7 Sn at 3.60 to 4.54 Å, 2 Li at 3.98 to 4.20 Å and 4 Rb at 4.14 to 4.77 Å [more Sn from 4.75 Å]", "Li1 and Li2": "6 Sn at 2.91 to 3.23 Å and 4 Rb at 4.04 to 4.19 Å", "Li3 and Li4": "6 Sn at 2.90 to 3.13 Å and 2 Rb at 3.98 to 4.26 Å", "Sn1, Sn3, Sn8, Sn10, Sn12 and Sn14": "2 Li at 2.91 to 3.21 Å, 4 Sn at 2.98 to 3.07 Å and 3 Rb at 3.78 to 4.31 Å [more Sn from 4.30 Å]", "Sn2, Sn4, Sn11 and Sn16": "1 Li at 2.95 to 3.00 Å, 4 Sn at 2.97 to 3.07 Å and 4 Rb at 3.68 to 4.12 Å [more Rb from 4.92 Å]", "Sn5 and Sn15": "2 Li at 2.90 to 3.23 Å, 4 Sn at 3.00 to 3.06 Å and 4 Rb at 3.74 to 4.46 Å [1 more Sn at 4.30 to 4.31 Å]", "Sn6, Sn9 and Sn13": "1 Li at 2.92 to 2.97 Å, 4 Sn at 2.97 to 3.06 Å and 4 Rb (3 at 3.60 to 3.85 and 1 at 4.36 to 4.49 Å) [1 more Sn at 4.31 Å]", "Sn7": "1 Li at 2.95 Å, 4 Sn at 2.97 to 3.06 Å and 3 Rb (1 at 3.58, 1 at 3.76 and 1 at 3.80 Å)"}, "lowest_mixture_of_other_formulas": [{"formula": "Rb3LiSn4", "space_group": "Cmcm", "share_of_atoms": 0.682, "formation_energy_eV_per_atom": -0.383, "structure_is_by_analogy": true}, {"formula": "Rb4Sn23", "space_group": "Pm-3n", "share_of_atoms": 0.203, "formation_energy_eV_per_atom": -0.152, "structure_is_by_analogy": true}, {"formula": "LiSn", "space_group": "I4_1/amd", "share_of_atoms": 0.115, "formation_energy_eV_per_atom": -0.329, "structure_is_from": "the Materials Project"}], "energy_above_that_mixture_meV_per_atom": -18}, "notes_on_the_results": {"notes": ["The relaxed crystal is itself among the listed phases, one from the Materials Project, and the Materials Project or the COD lists a sample in its space group.", "No moments survive from a start with parallel spins.", "The band gap is indirect, from Γ to the zone-boundary point k = (−0.5, 0.5, 0.5). The least direct gap lies at Γ. Here k is in the reciprocal axes of the conventional cell."]}, "run_times": {"relaxation_and_ground_state": ["The learned potential PET-MAD, first guess at the structure, which DFT may not use (56 atoms): 14 s on 4 vCPUs (AMD EPYC).", "r²SCAN single point, 2 runs (56 atoms): 18 s (4 k-points) and 48 s (6 k-points, spin-polarised) on 16 vCPUs (Intel Xeon).", "r²SCAN relaxation, 2 runs (56 atoms): 32 s (24 k-points, 2 steps) and 49 s (6 k-points, 7 steps) on 16 vCPUs.", "r²SCAN single point with band energies, 3 runs (56 atoms, 6 k-points): from 1.8 min (bands at 29 k-points) to 2.5 min (bands at 49 k-points) on 16 vCPUs (Intel Xeon), summing to 6.4 min.", "r²SCAN+SOC single point with band energies (56 atoms, 4 k-points, bands at 11 k-points): 2.5 min on 16 vCPUs (Intel Xeon).", "Together these used 3.1 vCPU-hours."]}}